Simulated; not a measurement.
{"formula": "Sc2W4Si5", "space_group": "Ibam", "property": "optical response and colour of a metal", "method": {"name": "r²SCAN", "program": "dft", "known_error": "In our tests on 21 metals, its reflectance near 633 nm missed the measured one by 4 percentage points in the median, but by 19 to 28 in copper, TiN and AuAl₂, and in an earlier test by 38 in VN."}, "notes": ["The spectrum is that of independent particles, without local fields or spin–orbit coupling. The free electrons' damping isn't calculated, but taken as 0.1 eV. The transitions between bands are smeared by 0.1 eV, and their lifetimes, which would smooth peaks and dips, are left out.", "A reflectance is a flat surface's at normal incidence, and the colour is that of its mirror reflection in daylight. They and ε are means over polarisations. The film is free-standing and has that mean ε, and the sunlight is AM1.5G. The sphere is far smaller than the wavelength, and a value for a range is a mean over photon energy.", "The lowest plasmon is taken as the first energy at which ε₁ rises through zero with an ε₂ under 2, or under 5 if that zero is sharp. The strongest peak of energy loss can lie far higher. Over 8 eV ε₁ often grazes zero, so the plasmon can be many eV wide, and another zero could have counted. Its energy hasn't been tested against measurement."], "values": {"unscreened_plasma_energy_of_free_electrons_eV": 2.55, "least_unscreened_plasma_energy_over_polarisations_eV": 1.93, "polarisation_of_plasmon_and_onset": "along c", "lowest_plasmon_eV": 20.65, "interband_onset_eV": null, "reflectance_percent": {"450 nm": 48, "550 nm": 50, "633 nm": 50, "650 nm": 49}, "permittivity_at_633_nm": {"ε1": 11, "ε2": 22}, "interband_ε2": {"0.5 eV": 36, "0.75 eV": 26, "1 eV": 26, "1.25 eV": 22, "1.5 eV": 23, "2 eV": 22, "3 eV": 18, "5 eV": 12}, "colour_CIELAB": {"L*": 76, "a*": 1, "b*": 2, "C*": 2}, "sunlight_absorbed_by_an_opaque_piece_percent": 49, "daylight_through_a_10_nm_film_percent": 21, "width_of_hyperbolic_range_eV": 0.0, "absorption_of_a_small_sphere_in_water_um2_per_um3": {"400 to 700 nm": 10, "700 to 1350 nm": 4.4}, "mean_interband_ε2_from_800_to_2500_nm": 26}, "structure": {"cell": {"a": 7.809, "b": 16.652, "c": 5.131}, "sites": [["Sc", "8j", 0.119, 0.1429, 0], ["W", "8g", 0, 0.3096, 0.25], ["W", "8j", 0.2468, 0.4378, 0], ["Si", "4a", 0, 0, 0.25], ["Si", "8j", 0.0798, 0.5623, 0], ["Si", "8j", 0.2039, 0.7893, 0]], "relaxed_in": "r²SCAN", "starting_structure": "a guess, made by putting other elements into another crystal's structure, and relaxing or resizing it with learned potentials"}, "ground_state": {"method": "r²SCAN", "program": "dft", "energy_above_hull_meV_per_atom": 37, "magnetic_order": "none"}, "notes_on_the_results": {"notes": ["The free electrons' plasma energy is 2.55 eV (2.4 along a, 1.9 along b and 3.2 along c). The plasmon is given for light polarised along c, where the crystal conducts best. That polarisation's ε₁ first rises through zero at 0.75 eV, but with an ε₂ of 28 that is too damped to count as a plasmon. The lowest zero that is sharp, or has little loss, is the plasmon at 20.65 eV.", "For light polarised along c, the ε₂ of the transitions between bands is already over 1 at 0.3 eV, the lowest energy that is looked at, so no onset is given. A clear window, in which it stays under 1 just above the plasmon, is looked for only where the plasmon lies under 5 eV.", "At 633 nm, depending on the polarisation, it reflects 55% along a, 50% along b and 46% along c, a contrast of 9 points.", "The absorption of a small sphere of it in water has no strong, clear peak between 0.5 and 5 eV, but rises to 38 μm² per μm³ by 5 eV. The sphere's plasmon needs ε₁ near −3.5 and a small ε₂.", "From 5.71 eV to 7.48 eV, ε₁ is negative for one polarisation and positive for another, and that is the widest of several such stretches. But to count as hyperbolic it has to be larger in size than ε₂ in both, and no such range is 0.05 eV wide. Within that stretch it comes nearest at 6.56 eV, where ε is −0.04 + 11i along a, 1.3 + 11i along b and −1.5 + 12i along c."]}, "run_times": {"this_property": ["r²SCAN single point with independent-particle optics (22 atoms, 200 k-points, 100-point k-mesh for the optics, 262 bands, k·p interpolation between the k-points): 68 s on 16 vCPUs (Intel Xeon)."]}}